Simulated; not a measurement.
{"formula": "La2Mg3Co2Al", "space_group": "Cm", "property": "magnetic ground state among collinear orders", "method": {"name": "r²SCAN", "program": "dft", "known_error": "On metals of V to Ni other than oxides and halides in our tests, it told rightly whether a magnet has a net moment or is an antiferromagnet in 82 of 96, made strong magnets' net moments 14% too large on average, and gave moments to 13 of 22 that have no magnetic order. Its competing phases and elements may have used any of our builds. Put on one zero, their energies agreed within 0.13 meV per atom in nine of ten, but about one magnetic run in fifty ended in another state."}, "notes": ["r²SCAN puts the magnetic metals Cr, Fe and Co too low in energy beside many of their compounds, so one that has been made can seem unstable, most of all where that element is among its competing phases."], "caution": "Some of these results are doubtful; see the notes after them.", "structure": {"cell": {"a": 9.884, "b": 4.481, "c": 7.66, "beta": 90.4}, "sites": [["La", "2a", 0, 0, 0], ["La", "2a", 0.0813, 0, 0.5146], ["Mg", "2a", 0.3765, 0, 0.3059], ["Mg", "2a", 0.379, 0, 0.7083], ["Mg", "2a", 0.7037, 0, 0.2001], ["Co", "2a", 0.2258, 0, 0.9844], ["Co", "2a", 0.8496, 0, 0.5238], ["Al", "2a", 0.7068, 0, 0.8099]], "relaxed_in": "r²SCAN", "starting_structure": "a calculated one from the Open Quantum Materials Database"}, "values": {"magnetic_order": "none", "kind_of_order_is_decided_in_this_method": false, "net_moment_μB_per_formula_unit": 0.0}, "ground_state": {"method": "r²SCAN", "program": "dft", "energy_above_hull_meV_per_atom": 122}, "notes_on_the_results": {"notes": ["A rougher run with a net moment of 1 μB held in the primitive cell lay 10.9 meV per atom lower, so a state with moments probably lies lower. In the run that had moments, the largest on an atom was 1.30 μB.", "This is the lowest state found from 13 collinear starts. With the two compared states relaxed and with the full k-points, this state lies 31 meV per magnetic atom below parallel spins. The atoms that count as magnetic here are half of the Co."]}}